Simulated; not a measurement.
{"formula": "C18H12O14Yb2", "space_group": "P-1", "property": "effective masses", "method": {"name": "r²SCAN+rVV10 without spin–orbit coupling or phonons, as the bare bands' conductivity masses, averaged over each edge's carriers at 300 K", "program": "The DFT code and BoltzTraP2 26.3.1"}, "notes": ["A carrier's mass is the harmonic mean over directions.", "The distance to the next band is the least at one k-point, among the states within 0.1 eV of the edge.", "Spin–orbit coupling on its heavy atoms can change the masses markedly.", "The moments are held in their order, which a real crystal may have lost at 300 K. Another order, even of nearly the same energy, can halve or double a heavy mass.", "Values are capped at 50 mₑ. A heavier mass is only rough, and the interpolation's noise can make it far too light.", "Coordinates of k are in the reciprocal axes of the conventional cell.", "The remaining notes are on the crystal's structure and ground state.", "r²SCAN binds trivalent Yb too weakly, by about 0.6 eV for each Yb atom beyond its usual error, and divalent YbCl₂ by 0.4, in our tests against measurement. It also puts Yb's filled 4f levels too high, which narrows the gap of a compound of divalent Yb or closes it.", "Beside the open 4f shell of trivalent Ce, Eu or Yb, the gap in r²SCAN+rVV10 usually opens at the 4f levels, and was 4 to 8 times too narrow in our tests on five oxides.", "r²SCAN+rVV10 can choose the wrong magnetic order, or give one to a crystal that really has none."], "caution": "Some of these results are doubtful; see the notes after them.", "values": {"electron_mass_mₑ": "over 50", "electron_masses_by_direction_mₑ": {"at 8° from the normal to the ab plane": "over 50", "at 10° from b": "over 50", "at 11° from a": "over 50"}, "electron_density_of_states_mass_mₑ": 29, "effective_density_of_conduction_states_at_300_K_per_cm3": 3.8e+21, "conduction_bottom_at": "zone-boundary point k = (0.5, 0, 0)", "distance_to_the_next_conduction_band_of_its_spin_eV": 2.53, "hole_mass_mₑ": 26, "hole_masses_by_direction_mₑ": {"at 14° from [11−1]": 18, "at 13° from [1−10]": 21, "at 13° from [111]": "over 50"}, "hole_density_of_states_mass_mₑ": 15, "effective_density_of_valence_states_at_300_K_per_cm3": 1.4e+21, "valence_top_at": "near k = (−0.3, 0.3, 0.06)", "distance_to_the_next_valence_band_of_its_spin_eV": 0.17}, "structure": {"cell": {"a": 6.992, "b": 7.47, "c": 10.1, "alpha": 74.52, "beta": 71.4, "gamma": 87.8}, "sites": [["Yb", "2i", 0.1882, 0.2837, 0.4862], ["H", "2i", 0.2306, 0.4157, 0.146], ["H", "2i", 0.1847, 0.8027, 0.093], ["H", "2i", 0.3399, 0.3925, 0.8936], ["H", "2i", 0.2793, 0.6625, 0.3357], ["H", "2i", 0.433, 0.8049, 0.8537], ["H", "2i", 0.496, 0.5868, 0.3352], ["C", "2i", 0.0621, 0.4892, 0.8571], ["C", "2i", 0.1229, 0.4646, 0.7087], ["C", "2i", 0.1298, 0.451, 0.0822], ["C", "2i", 0.1913, 0.4394, 0.9403], ["C", "2i", 0.2132, 0.9911, 0.2793], ["C", "2i", 0.3238, 0.8877, 0.052], ["C", "2i", 0.3608, 0.9981, 0.1339], ["C", "2i", 0.4182, 0.9296, 0.5593], ["C", "2i", 0.4622, 0.8889, 0.9184], ["O", "2i", 0.0267, 0.5343, 0.6217], ["O", "2i", 0.1138, 0.8378, 0.3508], ["O", "2i", 0.1986, 0.1324, 0.325], ["O", "2i", 0.2494, 0.9914, 0.6091], ["O", "2i", 0.2652, 0.3583, 0.672], ["O", "2i", 0.3608, 0.5525, 0.3372], ["O", "2i", 0.4699, 0.7656, 0.5955]], "relaxed_in": "r²SCAN+rVV10", "starting_structure": "a measured one from the Crystallography Open Database"}, "ground_state": {"method": "r²SCAN+rVV10", "program": "dft", "energy_above_hull_meV_per_atom": 132, "magnetic_order": "antiferromagnetic", "kind_of_order_is_decided_in_this_method": false}, "notes_on_the_results": {"notes": ["The conduction band comes within 0.02 eV of its bottom at a point near k = (−0.3, 0.3, 0.06) too.", "Electrons, whose edge lies at the zone-boundary point k = (0.5, 0, 0): 5100 mₑ at 8° from the normal to the ab plane, 6600 at 10° from b and 16000 at 11° from a, with a harmonic mean of 7300. Their band comes within 0.02 eV of that edge at a point near k = (−0.3, 0.3, 0.06), where the gap counts as direct. Their density-of-states mass, with all bands and valleys, is 28.6 mₑ. At the edge's own wavevector, the next band of its spin lies 2.63 eV higher. Among the states within 0.1 eV of the edge, that vertical distance falls to about 2.53 eV.", "Holes, whose edge lies at a point near k = (−0.3, 0.3, 0.06): 18.3 mₑ at 14° from [11−1], 21.0 at 13° from [1−10] and 71 at 13° from [111], with a harmonic mean of 25.8. Their density-of-states mass, with all bands and valleys, is 14.7 mₑ. At the edge's own wavevector, the next band of its spin lies 0.24 eV lower. Among the states within 0.1 eV of the edge, that vertical distance falls to about 0.17 eV.", "HSE06 puts the conduction bottom at zone-boundary point k = (0.5, −0.5, 0), so the electrons' masses may differ from these.", "HSE06 puts the valence top at zone-boundary point k = (0.5, −0.5, 0), so the holes' masses may differ from these.", "The gap of these bands, 0.76 eV, is well under HSE06's, 4.12, so their edges may be other states than the real ones, or have other shapes.", "The remaining notes are on the crystal's structure and ground state.", "The magnetic order is undecided, since the lowest states are too close to rank with confidence.", "The gap depends on the order: in r²SCAN+rVV10 and on the same k-points, another state, with a net moment of 1.0 μB per formula unit, has a gap that is 0.06 eV narrower."], "on_the_method": {"known_error": "We have no test on magnets or on bands as narrow as its electrons' and holes', whose masses depend strongly on the functional, and whose real carriers often hop as small polarons."}}, "run_times": {"this_property": ["r²SCAN+rVV10 single point with band energies, 5 runs (46 atoms, 100 k-points, spin-polarised): from 11 min (bands at 2 k-points) to 26 min (bands at 320 k-points) on 16 vCPUs (AMD EPYC), summing to 75 min.", "BoltzTraP2, band interpolation and Boltzmann transport (46 atoms, 14 bands, 144 irreducible k-points): 5 s on 4 vCPUs (AMD EPYC).", "Together these used 20 vCPU-hours."]}}